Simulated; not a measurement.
{"formula": "Sr5Ga6O14", "space_group": "P2_1/c", "property": "large polarons", "method": {"name": "r²SCAN, by Fröhlich's model and Feynman's solution of it, from the band masses, the Born charges and the vibrations at Γ", "program": "dft", "known_error": "In our tests on six simple semiconductors and halides, the electrons' coupling lay within 20% of the value that follows from measurements in five (listed by Devreese, arXiv:cond-mat/0004497) and was half of it in CuCl (whose measured phonon we took from memory), and holes, edges of d or f bands and compounds of Pb, Bi or Po weren't tested."}, "notes": ["Masses are in electron masses, at the polar phonons' energy from each band edge, and α is the Fröhlich coupling. The model leaves out short-range forces, which can trap a carrier whatever its α.", "Here k is in the reciprocal vectors of the cell that is given.", "The remaining notes are on the crystal's structure and ground state.", "The measured crystal that matches it was made under high pressure, and may be only metastable at normal pressure.", "The gap in r²SCAN is typically 20 to 30% too narrow, by our tests."], "values": {"electron_frohlich_coupling": 2.24, "electron_polaron_binding_meV": 116, "electron_polaron_mass_m_e": 0.57, "hole_frohlich_coupling": 13.8, "hole_polaron_binding_meV": null, "hole_polaron_mass_m_e": null, "mean_longitudinal_polar_phonon_meV": 50}, "structure": {"cell": {"a": 8.155, "b": 8.191, "c": 10.895, "beta": 92.34}, "sites": [["Sr", "2a", 0, 0, 0], ["Sr", "4e", 0.1594, 0.09, 0.469], ["Sr", "4e", 0.4083, 0.7477, 0.0026], ["Ga", "4e", 0.1043, 0.7286, 0.7394], ["Ga", "4e", 0.2688, 0.0862, 0.753], ["Ga", "4e", 0.3867, 0.0597, 0.2122], ["O", "4e", 0.1015, 0.1816, 0.8378], ["O", "4e", 0.1058, 0.7208, 0.9056], ["O", "4e", 0.1631, 0.5774, 0.1618], ["O", "4e", 0.228, 0.5819, 0.6514], ["O", "4e", 0.3369, 0.2381, 0.6387], ["O", "4e", 0.4133, 0.0586, 0.3772], ["O", "4e", 0.4243, 0.0104, 0.8654]], "relaxed_in": "r²SCAN", "starting_structure": "a measured one from the Crystallography Open Database"}, "ground_state": {"method": "r²SCAN", "program": "dft", "energy_above_hull_meV_per_atom": 4, "magnetic_order": "none"}, "notes_on_the_results": {"notes": ["ε∞ is 3.26 and ε₀ is 10.8, and 1/ε∞ − 1/ε₀, as a mean over directions, is 0.213. The longitudinal polar modes that screen most lie between 17 and 90 meV. One mean stands for them only roughly.", "Electrons, at Γ: the conductivity mass is 0.37, and α uses ⟨√m⟩² = 0.37. Summed over the polar modes, α is 2.24, and with a mean phonon of 50 meV the length √(ħ/2mω) is 14.3 Å. The polaron is bound by 116 meV, and its mass is 0.57.", "Holes, at the zone-boundary point k = (0.5, 0, 0): the conductivity mass is 11, and α uses ⟨√m⟩² = 14. Summed over the polar modes, α is 13.83, and with a mean phonon of 50 meV the length √(ħ/2mω) is 2.3 Å. The polaron is bound by 1160 meV, and its mass is 7200. By direction and band, the masses run from about 8.3 to 26 or more, so one mass stands for them only roughly. The polaron's binding and mass count as no value, since so strongly coupled a carrier may well trap itself and hop, which a large polaron's model doesn't describe. At Γ the valence bands are within 0.03 eV of this edge, which a parabola with that conductivity mass wouldn't be, so the holes' values are rough."]}, "run_times": {"this_property": ["r²SCAN DFPT Γ-point phonons, permittivity and Born charges with their ground state (50 atoms, 18 k-points, 32-point k-mesh for the field's response in a reduced basis): 51 min on 16 vCPUs (AMD EPYC).", "r²SCAN single point with band energies, 4 runs (50 atoms, 18 k-points): from 28 s (bands at 15 k-points) to 3.1 min (bands at 105 k-points) on 16 vCPUs, summing to 5.9 min.", "Together these used 15 vCPU-hours."]}}